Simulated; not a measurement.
{"formula": "MnPd12Sn3", "space_group": "P4/mmm", "property": "magnetic ground state among collinear orders", "method": {"name": "r²SCAN", "program": "dft", "known_error": "On metals of V to Ni other than oxides and halides in our tests, it told rightly whether a magnet has a net moment or is an antiferromagnet in 82 of 96, made strong magnets' net moments 14% too large on average, and gave moments to 13 of 22 that have no magnetic order. Its competing phases and elements may have used any of our builds. Put on one zero, their energies agreed within 0.13 meV per atom in nine of ten, but about one magnetic run in fifty ended in another state."}, "notes": ["The moments are spins alone, and a site's is that within a sphere whose radius is about 0.4 of its atom's shortest bond.", "A label such as Pd1 counts that element's sites, in the structure's order.", "The values with spin–orbit coupling rest on a further run, with no atom moved and the spins started along c. All the others leave it out.", "Moments that are too large can reverse the polarisation's sign, as they do in iron.", "In our tests r²SCAN made most magnetic metals' net moments too large, a few by over half. A weak moment can be several times too large, and even a large one may not be real."], "caution": "Some of these results are doubtful; see the notes after them.", "values": {"magnetic_order": "ferromagnetic", "kind_of_order_is_decided_in_this_method": false, "net_moment_μB_per_formula_unit": 4.88, "magnetisation_T": 0.23, "site_moments_μB": {"Mn": 4.21, "Pd1": 0.17, "Pd3": 0.03, "Pd4": 0.1}, "spin_polarisation_at_fermi_level_percent": -9, "with_spin_orbit": {"sizes_of_spin_moments_μB": {"Mn": 4.21, "Pd": {"from": 0.0, "to": 0.15}}, "net_spin_moment_μB_per_formula_unit": 4.8}, "without_it_on_the_same_k_points": {"sizes_of_spin_moments_μB": {"Mn": 4.21, "Pd": {"from": 0.0, "to": 0.16}}, "net_spin_moment_μB_per_formula_unit": 4.82}, "list_of_orders": [{"order": "spins opposed in none of the Mn–Mn pairs at 3.99 Å and all at 15.82 Å", "energy_meV_per_magnetic_atom": -1.7}, {"order": "parallel spins", "energy_meV_per_magnetic_atom": 0}, {"order": "spins opposed in 1/4 of the Mn–Mn pairs at 3.99 Å and none at 15.82 Å", "energy_meV_per_magnetic_atom": 29}, {"order": "spins opposed in all of the Mn–Mn pairs at 3.99 Å and all at 15.82 Å", "energy_meV_per_magnetic_atom": 36}]}, "structure": {"cell": {"a": 3.991, "c": 15.816}, "sites": [["Mn", "1a", 0, 0, 0], ["Pd", "1c", 0.5, 0.5, 0], ["Pd", "1d", 0.5, 0.5, 0.5], ["Pd", "2h", 0.5, 0.5, 0.2477], ["Pd", "4i", 0, 0.5, 0.1209], ["Pd", "4i", 0, 0.5, 0.3732], ["Sn", "1b", 0, 0, 0.5], ["Sn", "2g", 0, 0, 0.2452]], "relaxed_in": "r²SCAN", "starting_structure": "a calculated one from the Alexandria database"}, "ground_state": {"method": "r²SCAN", "program": "dft", "energy_above_hull_meV_per_atom": 11}, "notes_on_the_results": {"notes": ["By their coarse meshes of k-points, the list's energies can be several meV off.", "The polarisation is averaged over about 0.1 eV, and is negative since it favours the minority spin.", "The magnetic order is undecided, since the lowest states are too close to rank with confidence. One of them has opposed spins and no net moment, and the values are for another.", "This is the lowest state found from seven collinear starts. The list's distances and energies, per Mn, are from rougher runs with fewer k-points, on the structure relaxed from parallel spins. With the full k-points, and relaxed only where that promised a gain, the best other state lies 0.9 meV per Mn higher. The list leaves out further states, from +39 up."]}}